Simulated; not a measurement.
{"material": "amorphous Al₀.₆Lu₀.₄O₁.₅ on GaSb", "family": "amorphous insulators on silicon, germanium and other cubic channels", "design": {"channel": "GaSb", "host": "Al", "guest": "Lu", "share": 0.4, "nitrogen": 0}, "what": "one periodic stack of amorphous Al₀.₆Lu₀.₄O₁.₅ and GaSb(001), with two interfaces", "formula": "Al41Ga48Lu27O114Sb40", "method": "A stack is periodic, with two abrupt interfaces on GaSb(001), and has no native oxide, interlayer, hydrogen or fixed charge. Both of the channel's faces end in Ga. The insulator has just enough extra anions to take the electrons of the faces' cut bonds. The insulator was melted and quenched between the faces by the learned potential PET-MAD, with every mass set to 25 u, under restraints that keep the channel whole, its back bonds free of anions, the anions apart and the film unpolarised. Then r²SCAN relaxed it for up to about eight steps at one k-point, with the channel's inner planes held, and lined up the two sides by the potentials at their atoms. The insulator's edges are medians over 6 cells of the glass alone, which PET-MAD quenched and r²SCAN relaxed. They are from PBE0 with 1/ε∞ of exact exchange, in one snapshot of PET-MAD's zero-point and 300 K vibrations. The channel's edges are HSE06's at r²SCAN's lattice, with the valence edge raised as spin–orbit coupling raises r²SCAN's. The code is our DFT code, but for the channel's lattice and spin–orbit shift and the glass's ε∞, which are VASP's.", "check_against_measurements": {"summary": "This method failed its check, against internal photoemission from one group on 12 channels and photoemission from seven groups on silicon. Between channels, a change in the insulator's conduction edge over the channel's valence edge was 0.68 eV off (root mean square), where 0.5 was allowed and predicting no change gives 0.70. A change of insulator was 0.69 eV off for electrons, against 0.64, and 0.87 for holes, against 0.92. Without silica, both were about twice as far off as predicting no change. Against internal photoemission, the conduction edges of insulators other than silica lay 0.5 eV too low on silicon, on average, and 0.5 eV too high on germanium. Barriers for holes were 0.7 eV too high on average, and Al₂O₃'s and HfO₂'s on silicon 0.9 to 2.3 eV too high. Nine of the alloy channels weren't compared, SiGe among them. The channel's gap, which the barrier for electrons subtracts, is unchecked, as are the density, the permittivity and the bonds.", "properties": {}}, "caveats": ["The potential feels no long-range field, and it sets where the ions near the interface end up, and so the interface's dipole. Melting eight pairs again in r²SCAN moved their mean barriers by up to 0.7 eV, and the standard errors leave that out.", "A stack has a gap if r²SCAN gives it over 0.3 eV at its one k-point. The others are averaged in, and the mean is unsound if they are the majority.", "By our own rule, a cell is partly crystallised if its cations' strongest Bragg peak is over half a perfect crystal's. Glassy ones have 0.15 to 0.4 of it, and some lie between.", "The hybrid's gaps of these glasses can miss those of real films by about 2 eV either way. Silica's is 9.9 eV against a measured 8.9 (Afanas'ev and Stesmans, 2000)."], "against_photoemission": "This very pair wasn't compared. In the check's Al₂O₃ on GaSb, the insulator's conduction edge over the channel's valence edge is within 0.1 eV of one group's measured value, and the barrier for holes is 1.14 eV above what follows from that group's gap of the insulator. This design may miss by another amount.", "this_stack": {"electron_barrier_ev": 2.361, "hole_barrier_ev": 3.599, "r2scan_gap_at_one_k_point_ev": 0.711}, "mean_of_all_stacks": {"electron_barrier_ev": 2.357, "hole_barrier_ev": 3.603, "percent_with_a_gap": 100.0}, "partly_crystallised": false, "strongest_bragg_peak_of_the_cations": 0.165, "mean_atom_of_the_channel_faces": {"bonds_to_insulator_anions": 2.188, "bonds_to_insulator_cations": 0.25, "bonds_along_the_face": 0.0, "share_with_under_four_bonds": 0.062}, "largest_force_left_ev_angstrom": 0.12, "quench_ps": 13.8, "structure_from_learned_potential": {"lattice_angstrom": [[12.272, 0.0, 0.0], [0.0, 12.272, 0.0], [0.0, 0.0, 33.267]], "sites_fractional": [["Ga", 0.9445, 0.9821, 0.4569], ["Ga", 0.2816, 0.2679, 0.457], ["Ga", 0.0409, 0.5196, 0.4612], ["Ga", 0.1899, 0.7514, 0.4787], ["Ga", 0.534, 0.0169, 0.4566], ["Ga", 0.7111, 0.2494, 0.4681], ["Ga", 0.4671, 0.4857, 0.4554], ["Ga", 0.7435, 0.7045, 0.4729], ["Sb", 0.1328, 0.3739, 0.4138], ["Sb", 0.3822, 0.1204, 0.4138], ["Sb", 0.111, 0.8748, 0.4184], ["Sb", 0.359, 0.6404, 0.4171], ["Sb", 0.6195, 0.3797, 0.4148], ["Sb", 0.8516, 0.1372, 0.4165], ["Sb", 0.636, 0.8609, 0.416], ["Sb", 0.8835, 0.6231, 0.4186], ["Ga", 0.9962, 0.2477, 0.3706], ["Ga", 0.2481, 0.9968, 0.3704], ["Ga", 0.0002, 0.7506, 0.3688], ["Ga", 0.2567, 0.5058, 0.3688], ["Ga", 0.5007, 0.2501, 0.368], ["Ga", 0.7441, 0.997, 0.3691], ["Ga", 0.4974, 0.7482, 0.3703], ["Ga", 0.7515, 0.5003, 0.3698], ["Sb", 0.125, 0.125, 0.3228], ["Sb", 0.375, 0.375, 0.3228], ["Sb", 0.125, 0.625, 0.3228], ["Sb", 0.375, 0.875, 0.3228], ["Sb", 0.625, 0.125, 0.3228], ["Sb", 0.875, 0.375, 0.3228], ["Sb", 0.625, 0.625, 0.3228], ["Sb", 0.875, 0.875, 0.3228], ["Ga", 0.0, 0.0, 0.2767], ["Ga", 0.25, 0.25, 0.2767], ["Ga", 0.0, 0.5, 0.2767], ["Ga", 0.25, 0.75, 0.2767], ["Ga", 0.5, 0.0, 0.2767], ["Ga", 0.75, 0.25, 0.2767], ["Ga", 0.5, 0.5, 0.2767], ["Ga", 0.75, 0.75, 0.2767], ["Sb", 0.125, 0.375, 0.2306], ["Sb", 0.375, 0.125, 0.2306], ["Sb", 0.125, 0.875, 0.2306], ["Sb", 0.375, 0.625, 0.2306], ["Sb", 0.625, 0.375, 0.2306], ["Sb", 0.875, 0.125, 0.2306], ["Sb", 0.625, 0.875, 0.2306], ["Sb", 0.875, 0.625, 0.2306], ["Ga", 0.0, 0.25, 0.1844], ["Ga", 0.25, 0.0, 0.1844], ["Ga", 0.0, 0.75, 0.1844], ["Ga", 0.25, 0.5, 0.1844], ["Ga", 0.5, 0.25, 0.1844], ["Ga", 0.75, 0.0, 0.1844], ["Ga", 0.5, 0.75, 0.1844], ["Ga", 0.75, 0.5, 0.1844], ["Sb", 0.125, 0.125, 0.1383], ["Sb", 0.375, 0.375, 0.1383], ["Sb", 0.125, 0.625, 0.1383], ["Sb", 0.375, 0.875, 0.1383], ["Sb", 0.625, 0.125, 0.1383], ["Sb", 0.875, 0.375, 0.1383], ["Sb", 0.625, 0.625, 0.1383], ["Sb", 0.875, 0.875, 0.1383], ["Ga", 0.0053, 0.9933, 0.0906], ["Ga", 0.2545, 0.2475, 0.0937], ["Ga", 0.9913, 0.5117, 0.0893], ["Ga", 0.2448, 0.7562, 0.0884], ["Ga", 0.5037, 0.9946, 0.0923], ["Ga", 0.7472, 0.2564, 0.0915], ["Ga", 0.4983, 0.5022, 0.0923], ["Ga", 0.752, 0.7516, 0.0902], ["Sb", 0.1448, 0.3846, 0.0493], ["Sb", 0.3799, 0.1228, 0.0476], ["Sb", 0.1161, 0.8784, 0.0377], ["Sb", 0.367, 0.6155, 0.0479], ["Sb", 0.6325, 0.3893, 0.0449], ["Sb", 0.8756, 0.1277, 0.0476], ["Sb", 0.6382, 0.8923, 0.0441], ["Sb", 0.8793, 0.6469, 0.0398], ["Ga", 0.0307, 0.2397, 0.0106], ["Ga", 0.2283, 0.0397, 0.9992], ["Ga", 0.9179, 0.8399, 0.9725], ["Ga", 0.298, 0.4233, 0.991], ["Ga", 0.5174, 0.2416, 0.0058], ["Ga", 0.7395, 0.0537, 0.9905], ["Ga", 0.5113, 0.7426, 0.0127], ["Ga", 0.7214, 0.5564, 0.9961], ["O", 0.9027, 0.2641, 0.8203], ["Lu", 0.3693, 0.6773, 0.7744], ["O", 0.5732, 0.5905, 0.8832], ["O", 0.8171, 0.6744, 0.7352], ["O", 0.2576, 0.0631, 0.6652], ["O", 0.8712, 0.9056, 0.4976], ["Lu", 0.4822, 0.2235, 0.622], ["O", 0.4878, 0.8054, 0.6445], ["O", 0.8273, 0.1434, 0.9435], ["O", 0.4541, 0.0645, 0.8314], ["Al", 0.2245, 0.7102, 0.8905], ["O", 0.7956, 0.9385, 0.6468], ["O", 0.8336, 0.4659, 0.7671], ["Al", 0.003, 0.3955, 0.5519], ["Al", 0.5879, 0.1065, 0.8143], ["Lu", 0.5568, 0.0934, 0.5411], ["O", 0.3596, 0.828, 0.8075], ["Lu", 0.3453, 0.9228, 0.6325], ["Al", 0.1379, 0.7828, 0.724], ["Al", 0.1461, 0.9402, 0.9206], ["O", 0.5941, 0.6361, 0.9839], ["O", 0.2537, 0.7565, 0.6403], ["Al", 0.251, 0.4229, 0.797], ["Al", 0.9326, 0.7489, 0.7579], ["O", 0.1421, 0.6028, 0.4904], ["Al", 0.1795, 0.6346, 0.6299], ["Lu", 0.2784, 0.4053, 0.6056], ["O", 0.1897, 0.3835, 0.9486], ["Al", 0.6047, 0.5699, 0.5403], ["Al", 0.6826, 0.2721, 0.6777], ["O", 0.9215, 0.7702, 0.6511], ["Lu", 0.836, 0.9921, 0.8069], ["O", 0.852, 0.0694, 0.8687], ["Lu", 0.7074, 0.473, 0.8947], ["Al", 0.5233, 0.4934, 0.7482], ["Al", 0.2504, 0.4783, 0.9159], ["O", 0.0857, 0.8333, 0.7703], ["Lu", 0.0044, 0.9338, 0.5458], ["O", 0.6401, 0.5574, 0.7291], ["O", 0.5059, 0.585, 0.6389], ["Lu", 0.378, 0.6672, 0.6777], ["O", 0.6578, 0.9781, 0.8163], ["Al", 0.196, 0.8006, 0.5715], ["Al", 0.5078, 0.217, 0.7311], ["O", 0.269, 0.9913, 0.9467], ["O", 0.1763, 0.1826, 0.8314], ["O", 0.4006, 0.5477, 0.7259], ["O", 0.9557, 0.4824, 0.838], ["Al", 0.4384, 0.3267, 0.9198], ["Al", 0.7765, 0.5126, 0.7212], ["O", 0.102, 0.8818, 0.598], ["O", 0.3342, 0.3154, 0.8148], ["O", 0.0621, 0.1577, 0.6375], ["Al", 0.0073, 0.1712, 0.5881], ["Al", 0.0107, 0.3611, 0.8188], ["Lu", 0.0049, 0.9281, 0.6478], ["O", 0.6424, 0.4868, 0.5803], ["O", 0.3389, 0.3923, 0.8883], ["O", 0.669, 0.1879, 0.8491], ["Lu", 0.8601, 0.2905, 0.7536], ["O", 0.6408, 0.1859, 0.5878], ["O", 0.832, 0.1097, 0.7614], ["O", 0.3652, 0.7185, 0.8961], ["O", 0.0522, 0.5876, 0.6465], ["Al", 0.8567, 0.5509, 0.8083], ["O", 0.4711, 0.1896, 0.9087], ["O", 0.2704, 0.5353, 0.6501], ["O", 0.1094, 0.9, 0.6956], ["O", 0.941, 0.6696, 0.8027], ["Al", 0.5982, 0.613, 0.8316], ["Al", 0.9113, 0.2482, 0.925], ["O", 0.6214, 0.1505, 0.9771], ["O", 0.3184, 0.7022, 0.5097], ["Al", 0.821, 0.4644, 0.519], ["O", 0.9243, 0.0535, 0.587], ["O", 0.6985, 0.7247, 0.6246], ["O", 0.6368, 0.3548, 0.6376], ["Lu", 0.4454, 0.807, 0.5304], ["O", 0.9984, 0.3008, 0.9601], ["Lu", 0.4765, 0.63, 0.9334], ["O", 0.8742, 0.4435, 0.5707], ["O", 0.2252, 0.3595, 0.7503], ["Al", 0.2414, 0.5897, 0.5306], ["O", 0.0231, 0.3538, 0.7664], ["Al", 0.355, 0.8445, 0.9294], ["O", 0.7301, 0.5737, 0.5089], ["Al", 0.7648, 0.8789, 0.5333], ["O", 0.7792, 0.1627, 0.6692], ["O", 0.4713, 0.9676, 0.5056], ["Al", 0.8775, 0.0228, 0.9192], ["Lu", 0.3026, 0.1254, 0.557], ["O", 0.14, 0.1577, 0.9805], ["Al", 0.0917, 0.1619, 0.5159], ["O", 0.7689, 0.5154, 0.9475], ["O", 0.4126, 0.9477, 0.6946], ["O", 0.0941, 0.4106, 0.5916], ["O", 0.7434, 0.3592, 0.7116], ["Lu", 0.6422, 0.2082, 0.9154], ["Al", 0.5208, 0.8582, 0.6949], ["O", 0.2825, 0.2278, 0.6084], ["O", 0.5095, 0.496, 0.5104], ["O", 0.8743, 0.8876, 0.7558], ["O", 0.7525, 0.3356, 0.5139], ["Lu", 0.357, 0.0769, 0.8875], ["Al", 0.1343, 0.2486, 0.9369], ["O", 0.4315, 0.0587, 0.5958], ["O", 0.3815, 0.3685, 0.4756], ["O", 0.5063, 0.5536, 0.7962], ["Al", 0.949, 0.6501, 0.6776], ["O", 0.4384, 0.7862, 0.9659], ["O", 0.2919, 0.4615, 0.5427], ["Lu", 0.1976, 0.8944, 0.8134], ["O", 0.0241, 0.6939, 0.7197], ["Lu", 0.9746, 0.4254, 0.6419], ["Lu", 0.6573, 0.7326, 0.7487], ["Al", 0.1979, 0.1869, 0.6504], ["Al", 0.5652, 0.7009, 0.6167], ["O", 0.6208, 0.1323, 0.4822], ["O", 0.8675, 0.5289, 0.6781], ["O", 0.4907, 0.7433, 0.7248], ["Al", 0.2498, 0.2943, 0.8583], ["O", 0.5366, 0.6857, 0.5633], ["O", 0.1548, 0.7541, 0.848], ["O", 0.4229, 0.3702, 0.6506], ["O", 0.1212, 0.1687, 0.7366], ["O", 0.9694, 0.3018, 0.694], ["Al", 0.8071, 0.8075, 0.6223], ["O", 0.6876, 0.9827, 0.5562], ["Al", 0.536, 0.4542, 0.6204], ["O", 0.4314, 0.2282, 0.5374], ["O", 0.6, 0.746, 0.811], ["Lu", 0.781, 0.0037, 0.7102], ["O", 0.8974, 0.2609, 0.6156], ["O", 0.1897, 0.6514, 0.5758], ["Al", 0.4183, 0.3814, 0.5295], ["O", 0.3741, 0.164, 0.7271], ["O", 0.1475, 0.3925, 0.8368], ["O", 0.7969, 0.9439, 0.9538], ["O", 0.4547, 0.3895, 0.5819], ["O", 0.242, 0.5638, 0.7977], ["Lu", 0.3346, 0.4045, 0.7016], ["O", 0.2038, 0.8103, 0.9274], ["O", 0.5783, 0.3687, 0.9159], ["O", 0.0261, 0.1913, 0.8962], ["O", 0.8064, 0.304, 0.8941], ["Al", 0.1007, 0.3057, 0.724], ["O", 0.5623, 0.1932, 0.6821], ["O", 0.1738, 0.5766, 0.8914], ["Lu", 0.0936, 0.5989, 0.831], ["Lu", 0.0505, 0.0098, 0.7449], ["O", 0.1334, 0.8249, 0.5232], ["O", 0.0046, 0.2548, 0.5412], ["O", 0.0283, 0.0533, 0.4945], ["O", 0.4305, 0.9232, 0.8946], ["O", 0.4119, 0.3245, 0.9736], ["O", 0.185, 0.3158, 0.6756], ["O", 0.6751, 0.7874, 0.5101], ["O", 0.2414, 0.0063, 0.7591], ["O", 0.2646, 0.7242, 0.7256], ["O", 0.1255, 0.099, 0.5626], ["O", 0.2413, 0.2122, 0.9031], ["O", 0.8546, 0.8404, 0.5729], ["O", 0.0058, 0.9609, 0.9273], ["O", 0.3423, 0.5307, 0.952], ["Al", 0.0791, 0.0996, 0.8547], ["Al", 0.9309, 0.1839, 0.6653], ["Lu", 0.7623, 0.0636, 0.6061], ["O", 0.963, 0.4599, 0.5046], ["O", 0.2196, 0.2054, 0.5021], ["Lu", 0.2616, 0.1853, 0.7761], ["Lu", 0.7349, 0.3366, 0.5841], ["O", 0.5898, 0.1641, 0.7674], ["O", 0.7329, 0.5571, 0.8345], ["O", 0.9481, 0.0537, 0.6912], ["O", 0.4862, 0.3589, 0.7362], ["Al", 0.3153, 0.0364, 0.7136], ["O", 0.6488, 0.8868, 0.7139], ["Al", 0.8105, 0.2071, 0.8532], ["O", 0.0228, 0.0222, 0.8139], ["O", 0.3266, 0.864, 0.5707], ["O", 0.1763, 0.9951, 0.8723], ["Lu", 0.5034, 0.8879, 0.8358]]}, "structure_after_r2scan": {"lattice_angstrom": [[12.272, 0.0, 0.0], [0.0, 12.272, 0.0], [0.0, 0.0, 33.267]], "sites_fractional": [["Ga", 0.9386, 0.9742, 0.4566], ["Ga", 0.2778, 0.2578, 0.457], ["Ga", 0.0356, 0.5085, 0.4609], ["Ga", 0.1866, 0.7405, 0.4774], ["Ga", 0.5297, 0.0078, 0.4559], ["Ga", 0.7054, 0.2407, 0.4677], ["Ga", 0.4618, 0.4774, 0.4555], ["Ga", 0.7383, 0.6946, 0.4719], ["Sb", 0.1321, 0.3675, 0.4137], ["Sb", 0.3811, 0.1147, 0.4132], ["Sb", 0.1062, 0.8704, 0.4189], ["Sb", 0.358, 0.6364, 0.4175], ["Sb", 0.6157, 0.3754, 0.415], ["Sb", 0.8494, 0.1328, 0.4167], ["Sb", 0.6346, 0.8541, 0.4156], ["Sb", 0.8821, 0.6168, 0.419], ["Ga", 0.994, 0.2451, 0.3705], ["Ga", 0.2444, 0.9931, 0.3704], ["Ga", 0.9974, 0.7475, 0.3688], ["Ga", 0.2533, 0.5026, 0.3689], ["Ga", 0.4981, 0.247, 0.3677], ["Ga", 0.7426, 0.9945, 0.3689], ["Ga", 0.4947, 0.7452, 0.3697], ["Ga", 0.749, 0.4968, 0.3701], ["Sb", 0.125, 0.125, 0.3228], ["Sb", 0.375, 0.375, 0.3228], ["Sb", 0.125, 0.625, 0.3228], ["Sb", 0.375, 0.875, 0.3228], ["Sb", 0.625, 0.125, 0.3228], ["Sb", 0.875, 0.375, 0.3228], ["Sb", 0.625, 0.625, 0.3228], ["Sb", 0.875, 0.875, 0.3228], ["Ga", 0.0, 0.0, 0.2767], ["Ga", 0.25, 0.25, 0.2767], ["Ga", 0.0, 0.5, 0.2767], ["Ga", 0.25, 0.75, 0.2767], ["Ga", 0.5, 0.0, 0.2767], ["Ga", 0.75, 0.25, 0.2767], ["Ga", 0.5, 0.5, 0.2767], ["Ga", 0.75, 0.75, 0.2767], ["Sb", 0.125, 0.375, 0.2306], ["Sb", 0.375, 0.125, 0.2306], ["Sb", 0.125, 0.875, 0.2306], ["Sb", 0.375, 0.625, 0.2306], ["Sb", 0.625, 0.375, 0.2306], ["Sb", 0.875, 0.125, 0.2306], ["Sb", 0.625, 0.875, 0.2306], ["Sb", 0.875, 0.625, 0.2306], ["Ga", 0.0, 0.25, 0.1844], ["Ga", 0.25, 0.0, 0.1844], ["Ga", 0.0, 0.75, 0.1844], ["Ga", 0.25, 0.5, 0.1844], ["Ga", 0.5, 0.25, 0.1844], ["Ga", 0.75, 0.0, 0.1844], ["Ga", 0.5, 0.75, 0.1844], ["Ga", 0.75, 0.5, 0.1844], ["Sb", 0.125, 0.125, 0.1383], ["Sb", 0.375, 0.375, 0.1383], ["Sb", 0.125, 0.625, 0.1383], ["Sb", 0.375, 0.875, 0.1383], ["Sb", 0.625, 0.125, 0.1383], ["Sb", 0.875, 0.375, 0.1383], ["Sb", 0.625, 0.625, 0.1383], ["Sb", 0.875, 0.875, 0.1383], ["Ga", 0.0001, 0.9991, 0.0922], ["Ga", 0.2515, 0.2494, 0.094], ["Ga", 0.9953, 0.5135, 0.0887], ["Ga", 0.2486, 0.7449, 0.0897], ["Ga", 0.5045, 0.9935, 0.0927], ["Ga", 0.7466, 0.2579, 0.0927], ["Ga", 0.5025, 0.4982, 0.0928], ["Ga", 0.7525, 0.7537, 0.0892], ["Sb", 0.1431, 0.3886, 0.049], ["Sb", 0.3808, 0.1224, 0.0492], ["Sb", 0.1187, 0.8881, 0.0384], ["Sb", 0.374, 0.6124, 0.0461], ["Sb", 0.6357, 0.3867, 0.044], ["Sb", 0.8735, 0.13, 0.0487], ["Sb", 0.6371, 0.8918, 0.0433], ["Sb", 0.8781, 0.6504, 0.0351], ["Ga", 0.0273, 0.2415, 0.0132], ["Ga", 0.2356, 0.04, 0.9998], ["Ga", 0.9489, 0.8556, 0.9846], ["Ga", 0.3148, 0.4296, 0.9953], ["Ga", 0.5215, 0.2348, 0.0069], ["Ga", 0.7461, 0.0456, 0.9925], ["Ga", 0.5209, 0.7371, 0.0109], ["Ga", 0.7262, 0.5446, 0.9936], ["O", 0.8981, 0.2357, 0.8225], ["Lu", 0.3615, 0.6599, 0.7743], ["O", 0.575, 0.5656, 0.8816], ["O", 0.8093, 0.6479, 0.7417], ["O", 0.2512, 0.0492, 0.6656], ["O", 0.8645, 0.8945, 0.4965], ["Lu", 0.4754, 0.2097, 0.6216], ["O", 0.4813, 0.7902, 0.6446], ["O", 0.8215, 0.1206, 0.9461], ["O", 0.4436, 0.0544, 0.8309], ["Al", 0.2326, 0.6948, 0.8889], ["O", 0.7865, 0.9212, 0.6458], ["O", 0.8266, 0.4412, 0.7674], ["Al", 0.9966, 0.3827, 0.5516], ["Al", 0.5788, 0.0936, 0.8136], ["Lu", 0.5505, 0.0824, 0.5403], ["O", 0.3492, 0.8115, 0.8072], ["Lu", 0.339, 0.9083, 0.6321], ["Al", 0.1288, 0.7641, 0.7232], ["Al", 0.1535, 0.9242, 0.9216], ["O", 0.6016, 0.6276, 0.9837], ["O", 0.2468, 0.7418, 0.6404], ["Al", 0.2434, 0.4047, 0.7975], ["Al", 0.929, 0.7279, 0.7587], ["O", 0.1376, 0.5925, 0.4893], ["Al", 0.1737, 0.6202, 0.6285], ["Lu", 0.2727, 0.3915, 0.6046], ["O", 0.1995, 0.3851, 0.9556], ["Al", 0.6002, 0.5582, 0.5404], ["Al", 0.6743, 0.2555, 0.6772], ["O", 0.9153, 0.7535, 0.6493], ["Lu", 0.8223, 0.9666, 0.8066], ["O", 0.8243, 0.0304, 0.8704], ["Lu", 0.7122, 0.4506, 0.8913], ["Al", 0.5159, 0.4767, 0.747], ["Al", 0.2578, 0.4691, 0.9186], ["O", 0.0739, 0.8121, 0.7696], ["Lu", 0.9975, 0.9205, 0.5448], ["O", 0.633, 0.5397, 0.7278], ["O", 0.4984, 0.5705, 0.6388], ["Lu", 0.3702, 0.6518, 0.6774], ["O", 0.643, 0.9623, 0.8131], ["Al", 0.1914, 0.788, 0.57], ["Al", 0.4988, 0.2014, 0.7311], ["O", 0.2607, 0.9956, 0.9469], ["O", 0.1555, 0.1713, 0.8332], ["O", 0.3922, 0.5313, 0.7255], ["O", 0.9434, 0.4607, 0.8388], ["Al", 0.4395, 0.3168, 0.921], ["Al", 0.7706, 0.4938, 0.7219], ["O", 0.0979, 0.869, 0.597], ["O", 0.3209, 0.2957, 0.8173], ["O", 0.0541, 0.1432, 0.6374], ["Al", 0.0002, 0.1586, 0.5879], ["Al", 0.0002, 0.3397, 0.8196], ["Lu", 0.9995, 0.911, 0.647], ["O", 0.6358, 0.4741, 0.5804], ["O", 0.333, 0.3738, 0.8904], ["O", 0.6619, 0.169, 0.8491], ["Lu", 0.8512, 0.2684, 0.7537], ["O", 0.635, 0.1724, 0.5874], ["O", 0.8268, 0.0858, 0.7615], ["O", 0.3757, 0.7013, 0.8926], ["O", 0.0467, 0.5705, 0.6444], ["Al", 0.8526, 0.5336, 0.806], ["O", 0.4615, 0.1767, 0.9115], ["O", 0.263, 0.5203, 0.6494], ["O", 0.1011, 0.8827, 0.6956], ["O", 0.9446, 0.647, 0.8031], ["Al", 0.5941, 0.595, 0.8304], ["Al", 0.9091, 0.2208, 0.9259], ["O", 0.6217, 0.1403, 0.9787], ["O", 0.3139, 0.6908, 0.5095], ["Al", 0.8162, 0.4537, 0.5188], ["O", 0.9181, 0.04, 0.5865], ["O", 0.6927, 0.7078, 0.6242], ["O", 0.6294, 0.3393, 0.6372], ["Lu", 0.4422, 0.7951, 0.5295], ["O", 0.0061, 0.2816, 0.9557], ["Lu", 0.4915, 0.6156, 0.9322], ["O", 0.868, 0.431, 0.57], ["O", 0.2171, 0.3402, 0.7512], ["Al", 0.2362, 0.5774, 0.5296], ["O", 0.0145, 0.3323, 0.7676], ["Al", 0.369, 0.8216, 0.9255], ["O", 0.7252, 0.5633, 0.5087], ["Al", 0.7578, 0.8664, 0.532], ["O", 0.7704, 0.145, 0.6689], ["O", 0.4656, 0.957, 0.5044], ["Al", 0.892, 0.0076, 0.9193], ["Lu", 0.2959, 0.1126, 0.5565], ["O", 0.148, 0.1625, 0.9887], ["Al", 0.0851, 0.1508, 0.5157], ["O", 0.7675, 0.503, 0.9443], ["O", 0.4033, 0.9299, 0.6951], ["O", 0.088, 0.3932, 0.5916], ["O", 0.7361, 0.3405, 0.7115], ["Lu", 0.6361, 0.1881, 0.9158], ["Al", 0.5123, 0.8412, 0.6954], ["O", 0.2752, 0.2136, 0.6089], ["O", 0.5047, 0.4849, 0.5105], ["O", 0.8629, 0.8634, 0.7556], ["O", 0.7466, 0.3252, 0.5136], ["Lu", 0.3489, 0.067, 0.8878], ["Al", 0.1508, 0.2525, 0.9471], ["O", 0.4252, 0.0449, 0.5952], ["O", 0.3775, 0.3593, 0.4751], ["O", 0.5008, 0.5382, 0.7951], ["Al", 0.9451, 0.6325, 0.6748], ["O", 0.4531, 0.7747, 0.9626], ["O", 0.2853, 0.4488, 0.5419], ["Lu", 0.1853, 0.8741, 0.8128], ["O", 0.0142, 0.6765, 0.7179], ["Lu", 0.9722, 0.4053, 0.643], ["Lu", 0.6505, 0.7147, 0.7493], ["Al", 0.1899, 0.1721, 0.6503], ["Al", 0.5588, 0.6858, 0.6167], ["O", 0.6163, 0.1227, 0.4817], ["O", 0.8637, 0.5124, 0.679], ["O", 0.4824, 0.7265, 0.7252], ["Al", 0.2341, 0.2821, 0.8601], ["O", 0.5313, 0.6737, 0.5634], ["O", 0.1518, 0.7341, 0.8488], ["O", 0.4154, 0.3554, 0.6507], ["O", 0.1129, 0.1491, 0.7374], ["O", 0.9606, 0.2814, 0.6954], ["Al", 0.8003, 0.7915, 0.6208], ["O", 0.6809, 0.9695, 0.5552], ["Al", 0.5294, 0.4398, 0.6203], ["O", 0.4241, 0.2165, 0.5366], ["O", 0.5911, 0.7306, 0.8118], ["Lu", 0.7723, 0.9852, 0.7094], ["O", 0.8897, 0.2466, 0.6159], ["O", 0.1845, 0.6392, 0.5748], ["Al", 0.413, 0.3701, 0.529], ["O", 0.3664, 0.1445, 0.7296], ["O", 0.1367, 0.3811, 0.838], ["O", 0.8265, 0.9269, 0.9626], ["O", 0.4476, 0.3764, 0.5816], ["O", 0.2364, 0.5455, 0.7989], ["Lu", 0.3242, 0.389, 0.7012], ["O", 0.2211, 0.7984, 0.9261], ["O", 0.58, 0.351, 0.915], ["O", 0.9897, 0.1213, 0.8976], ["O", 0.8043, 0.2764, 0.8953], ["Al", 0.0919, 0.2859, 0.7252], ["O", 0.5527, 0.1781, 0.682], ["O", 0.1785, 0.5635, 0.894], ["Lu", 0.0887, 0.5752, 0.8341], ["Lu", 0.0385, 0.9917, 0.7448], ["O", 0.1286, 0.8135, 0.5221], ["O", 0.9959, 0.2419, 0.541], ["O", 0.0226, 0.0409, 0.495], ["O", 0.4282, 0.9156, 0.8934], ["O", 0.4169, 0.3198, 0.9752], ["O", 0.1733, 0.2997, 0.6765], ["O", 0.6665, 0.7757, 0.5088], ["O", 0.2312, 0.9874, 0.7599], ["O", 0.2551, 0.7053, 0.726], ["O", 0.1189, 0.0881, 0.5625], ["O", 0.2175, 0.2029, 0.9049], ["O", 0.8474, 0.8264, 0.5715], ["O", 0.0127, 0.9208, 0.9336], ["O", 0.357, 0.5225, 0.951], ["Al", 0.0684, 0.0745, 0.8542], ["Al", 0.9223, 0.1665, 0.6652], ["Lu", 0.7561, 0.0481, 0.6053], ["O", 0.9584, 0.4482, 0.5043], ["O", 0.2131, 0.1941, 0.5016], ["Lu", 0.251, 0.1658, 0.7781], ["Lu", 0.7291, 0.3244, 0.5835], ["O", 0.585, 0.1524, 0.7669], ["O", 0.7294, 0.5434, 0.8322], ["O", 0.9399, 0.0356, 0.6904], ["O", 0.4751, 0.3425, 0.7363], ["Al", 0.3062, 0.0187, 0.7144], ["O", 0.6413, 0.8684, 0.7139], ["Al", 0.8047, 0.1757, 0.8549], ["O", 0.0129, 0.996, 0.8144], ["O", 0.3223, 0.8508, 0.5702], ["O", 0.1711, 0.9768, 0.872], ["Lu", 0.493, 0.874, 0.8336]]}, "definitions": "The barrier for holes is the channel's valence edge less the insulator's, and that for electrons is the insulator's conduction edge less the channel's. By our own rule, the glass's valence edge passes over one filled level for every 20 anions, which in oxides usually puts it 0.2 to 0.7 eV under the highest, and with nitrogen can put it further. Its conduction edge passes over up to as many empty levels that are spread over fewer than ten atoms.", "run_times": ["r²SCAN and HSE06 on the channel's crystal in our DFT code (8 atoms): 64 s on 16 vCPUs (AMD EPYC).", "melt, quench and vibrations of the glass with PET-MAD, 6 runs (115 atoms): 1,601 to 2,385 s each on 4 vCPUs (AMD EPYC, Intel Xeon).", "r²SCAN relaxation of the glass in our DFT code, 6 runs (115 atoms): 140 to 464 s each on 16 vCPUs (AMD EPYC, Intel Xeon).", "levels of the glass in our DFT code, once with HSE06 and twice with dielectric-dependent PBE0, 6 runs (115 atoms): 364 to 655 s each on 16 vCPUs (AMD EPYC, Intel Xeon).", "melt and quench of the insulator on the channel with PET-MAD, 10 runs (270 atoms): 720 to 1,387 s each on 16 vCPUs (AMD EPYC, Intel Xeon).", "r²SCAN relaxation of the stack in our DFT code, 10 runs (270 atoms): 341 to 865 s each on 16 vCPUs (AMD EPYC, Intel Xeon)."]}